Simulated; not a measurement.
{"formula": "NbMn4P2", "space_group": "P4_2/mnm", "property": "magnetic ordering temperature, exchange couplings and magnons", "method": {"name": "r²SCAN linear response, with a classical Monte Carlo", "program": "The DFT code and UppASD 6.0.2"}, "notes": ["The spins are turned slightly, with all the electrons free to relax, and the energy is mapped on E = −Σ J e·e over pairs of unit vectors, so a positive J favours parallel spins.", "The model leaves out anisotropy, which can hold a collinear order against a small gain.", "The Curie–Weiss temperature is much rougher than an ordering temperature, and can have the wrong sign where couplings compete.", "A coupling's neighbours are the number of such pairs that an atom of its first site has, on average.", "The remaining notes are on the crystal's structure and ground state.", "r²SCAN can give a metal moments that are too large, or that the real one lacks, and can choose the wrong order."], "caution": "Some of these results are doubtful; see the notes after them.", "values": {"neel_temperature_K": null, "mean_field_temperature_K": null, "curie_weiss_temperature_K": -846, "model_keeps_the_order": false, "magnon_bandwidth_meV": null, "mean_spins_with_what_they_induce_μB": {"Mn": 2.13}, "chief_couplings": [{"pair": "Mn–Mn", "distance_Å": 2.45, "neighbours": 1, "spins": "parallel", "J_meV": -192.3}, {"pair": "Mn–Mn", "distance_Å": 2.45, "neighbours": 1, "spins": "parallel", "J_meV": 37.2}, {"pair": "Mn–Mn", "distance_Å": 2.55, "neighbours": 4, "spins": "opposed", "J_meV": -46.2}, {"pair": "Mn–Mn", "distance_Å": 3.75, "neighbours": 2, "spins": "parallel", "J_meV": 2.2}, {"pair": "Mn–Mn", "distance_Å": 4.1, "neighbours": 4, "spins": "opposed", "J_meV": 4.6}, {"pair": "Mn–Mn", "distance_Å": 4.47, "neighbours": 2, "spins": "parallel", "J_meV": -23.5}, {"pair": "Mn–Mn", "distance_Å": 4.47, "neighbours": 2, "spins": "parallel", "J_meV": 7.6}, {"pair": "Mn–Mn", "distance_Å": 4.86, "neighbours": 2, "spins": "parallel", "J_meV": 15.6}, {"pair": "Mn–Mn", "distance_Å": 4.86, "neighbours": 1, "spins": "parallel", "J_meV": 11.6}, {"pair": "Mn–Mn", "distance_Å": 5.95, "neighbours": 1, "spins": "parallel", "J_meV": 18.8}, {"pair": "Mn–Mn", "distance_Å": 6.07, "neighbours": 4, "spins": "opposed", "J_meV": -6.1}]}, "structure": {"cell": {"a": 6.813, "c": 3.746}, "sites": [["Nb", "2a", 0, 0, 0], ["Mn", "8i", 0.1546, 0.5919, 0], ["P", "4f", 0.2872, 0.2872, 0]], "relaxed_in": "r²SCAN", "starting_structure": "a calculated one, made by putting other elements into a structure from the Materials Project or the Crystallography Open Database and relaxing it with the learned potential PET-OMat"}, "ground_state": {"method": "r²SCAN", "program": "dft", "energy_above_hull_meV_per_atom": 127, "magnetic_order": "antiferromagnetic"}, "notes_on_the_results": {"notes": ["In this calculation it is a metal.", "All of one atom's couplings add up to: Mn +53.8 meV. In such a sum each counts as positive where it favours this order. The model fades them out between 12 and 24 Å, and each sum is of the faded ones, though the chief couplings are given whole. In the model, parallel spins lie 136 meV per spin above this order, with the structure held.", "Cooled in UppASD, the model ends in a spiral or canted state, 140 meV per spin below this order. That gain is 84.1% of the cooled state's energy. In that state the Mn–Mn pairs at 2.45 Å that are parallel in this order have a mean cosine of −0.27, and the Mn–Mn pairs at 2.55 Å that are opposed in this order have a mean cosine of +0.01.", "In a classical Monte Carlo (UppASD) the cooled state orders at 699 K, against 1300 K in mean field. Since that state isn't the collinear order that was calculated, neither of its temperatures is given as a value. Couplings from small turns may not hold so far from the calculated order, so they suggest only that turning some spins would lower it.", "The response is on a k-mesh of 500 points, with a smearing of 0.1 eV.", "A metal's distant couplings converge slowly. In our test on 142 metals of up to 16 atoms, by the force theorem, a k-mesh 1.5 times as fine, with the couplings faded out by 36 Å, changed the mean-field temperature by a median 1%. It changed those stiffnesses and magnon speeds that we would give as values by a median 3%, and one in ten by over 14%, and it reversed the order's stability against small turns in 9 of the metals."]}, "run_times": {"this_property": ["r²SCAN single point (14 atoms, 80 k-points, spin-polarised, light settings): 11 s on 4 vCPUs (Intel Xeon).", "r²SCAN single point with exchange couplings (14 atoms, 500 k-points, spin-polarised): 28 min on 16 vCPUs (Intel Xeon).", "UppASD, classical Heisenberg Monte Carlo temperature scan with the model's ground state (8 spins and 10,544 couplings per cell, supercells of some thousands of spins): 17 min on 4 vCPUs (AMD EPYC).", "Together these used 8.6 vCPU-hours."]}}